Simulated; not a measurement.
{"material": "amorphous Sc₀.₆Sn₀.₄O₁.₇ on 4H-SiC", "family": "amorphous insulators on GaN and silicon carbide", "design": {"channel": "4H-SiC", "host": "Sc", "guest": "Sn", "share": 0.4, "nitrogen": 0}, "what": "one periodic stack of amorphous Sc₀.₆Sn₀.₄O₁.₇ and 4H-SiC(0001), with two interfaces", "formula": "Sc22Sn15C120H24O75Si120", "method": "Quenched from the melt with the learned potential PET-MAD, and partly relaxed in r²SCAN with the channel's inner planes held. The barriers use this stack's line-up, HSE06 edges for the channel, and dielectric-dependent PBE0 edges for the vibrating glass. The channel is two mirrored halves, whose backs are capped with hydrogen and face each other across a gap.", "check_against_measurements": {"summary": "Barriers for holes were compared with 18 photoemission values from three groups, mostly of simple oxides on GaN. A change of insulator within one group's values was 0.63 eV off, against 1.03 eV for predicting no change, but among the metal oxides alone it was hardly better than predicting no change. Barriers for electrons failed the same check (1.6 eV off, no better than no change), and oxynitrides, the interface's own dipole and the other properties are unchecked.", "properties": {"barrier for holes": {"bar": "missed, with an error in a change of 0.63 eV, where 0.5 was allowed and predicting no change gives 1.03", "least_change_taken_as_resolved": "0.65 eV"}}, "failed": {"barrier for electrons": "an error in a change of 1.63 eV, against a bar of 0.50 and 1.60 for predicting no change"}}, "known_limit": "Against 12 measured cases on GaN and SiC, ten of this method's conduction edges were within about 0.8 eV, as often high as low. MgO's was about 3 eV too low, and that of an oxide of Al and Ti 1.5 eV too high. So a change in the barrier for electrons between insulators was no better than predicting none.", "caveats": ["By our own rule, a cell is partly crystallised if its cations' strongest Bragg peak is over half a perfect crystal's. Glassy ones have 0.15 to 0.4 of it, and some lie between.", "The hybrid's gaps of these glasses can miss those of real films by about 2 eV either way. Silica's is 9.9 eV against a measured 8.9 (Afanas'ev and Stesmans, 2000), and MgO's barriers on GaN are 2.3 eV for holes and 0.1 for electrons, against a measured 1.2 and 2.8 (Supardan and colleagues, 2019)."], "quench_ps": 13.8, "partly_crystallised": false, "strongest_bragg_peak_of_the_cations": 0.341, "barriers_ev": {"electrons": null, "holes": null}, "r2scan_gap_at_one_k_point_ev": 0.019, "largest_force_left_ev_angstrom": 0.097, "structure_from_learned_potential": {"lattice_angstrom": [[9.228, 5.328, 0.0], [-9.228, 5.328, 0.0], [0.0, 0.0, 45.29]], "sites_fractional": [["Si", 0.0023, 0.5089, 0.6059], ["Si", 0.1705, 0.8415, 0.6054], ["Si", 0.9994, 0.0025, 0.605], ["Si", 0.1704, 0.3421, 0.6047], ["Si", 0.3346, 0.6751, 0.6045], ["Si", 0.3346, 0.1728, 0.6065], ["Si", 0.5019, 0.5069, 0.6042], ["Si", 0.6706, 0.8374, 0.6064], ["Si", 0.5042, 0.0099, 0.6076], ["Si", 0.6682, 0.3405, 0.605], ["Si", 0.836, 0.6711, 0.6045], ["Si", 0.837, 0.1722, 0.6059], ["C", 0.1682, 0.674, 0.5909], ["C", 0.3369, 0.0077, 0.5921], ["C", 0.1687, 0.1724, 0.5918], ["C", 0.336, 0.5076, 0.5908], ["C", 0.5035, 0.8417, 0.5926], ["C", 0.4998, 0.3379, 0.5916], ["C", 0.668, 0.6702, 0.5907], ["C", 0.8347, 0.0045, 0.5912], ["C", 0.6691, 0.1728, 0.5917], ["C", 0.8348, 0.5035, 0.5909], ["C", 0.0034, 0.8384, 0.5909], ["C", 0.0033, 0.3407, 0.5918], ["Si", 0.1665, 0.6679, 0.5496], ["Si", 0.3341, 0.0014, 0.5501], ["Si", 0.167, 0.1674, 0.5499], ["Si", 0.3338, 0.5013, 0.5493], ["Si", 0.5009, 0.8354, 0.5504], ["Si", 0.4998, 0.3338, 0.5497], ["Si", 0.6668, 0.6673, 0.5495], ["Si", 0.8333, 0.0005, 0.5499], ["Si", 0.6669, 0.1673, 0.5501], ["Si", 0.8335, 0.5002, 0.5496], ["Si", 0.0006, 0.8341, 0.5496], ["Si", 0.0003, 0.3345, 0.55], ["C", 0.1667, 0.5, 0.5357], ["C", 0.3333, 0.8333, 0.5357], ["C", 0.1667, 1.0, 0.5357], ["C", 0.3333, 0.3333, 0.5357], ["C", 0.5, 0.6667, 0.5357], ["C", 0.5, 0.1667, 0.5357], ["C", 0.6667, 0.5, 0.5357], ["C", 0.8333, 0.8333, 0.5357], ["C", 0.6667, 1.0, 0.5357], ["C", 0.8333, 0.3333, 0.5357], ["C", 0.0, 0.6667, 0.5357], ["C", 0.0, 0.1667, 0.5357], ["Si", 0.1667, 0.5, 0.4939], ["Si", 0.3333, 0.8333, 0.4939], ["Si", 0.1667, 1.0, 0.4939], ["Si", 0.3333, 0.3333, 0.4939], ["Si", 0.5, 0.6667, 0.4939], ["Si", 0.5, 0.1667, 0.4939], ["Si", 0.6667, 0.5, 0.4939], ["Si", 0.8333, 0.8333, 0.4939], ["Si", 0.6667, 1.0, 0.4939], ["Si", 0.8333, 0.3333, 0.4939], ["Si", 0.0, 0.6667, 0.4939], ["Si", 0.0, 0.1667, 0.4939], ["C", 0.1667, 0.6667, 0.48], ["C", 0.3333, 0.0, 0.48], ["C", 0.1667, 0.1667, 0.48], ["C", 0.3333, 0.5, 0.48], ["C", 0.5, 0.8333, 0.48], ["C", 0.5, 0.3333, 0.48], ["C", 0.6667, 0.6667, 0.48], ["C", 0.8333, 0.0, 0.48], ["C", 0.6667, 0.1667, 0.48], ["C", 0.8333, 0.5, 0.48], ["C", 0.0, 0.8333, 0.48], ["C", 0.0, 0.3333, 0.48], ["Si", 0.1667, 0.6667, 0.4383], ["Si", 0.3333, 0.0, 0.4383], ["Si", 0.1667, 0.1667, 0.4383], ["Si", 0.3333, 0.5, 0.4383], ["Si", 0.5, 0.8333, 0.4383], ["Si", 0.5, 0.3333, 0.4383], ["Si", 0.6667, 0.6667, 0.4383], ["Si", 0.8333, 0.0, 0.4383], ["Si", 0.6667, 0.1667, 0.4383], ["Si", 0.8333, 0.5, 0.4383], ["Si", 0.0, 0.8333, 0.4383], ["Si", 0.0, 0.3333, 0.4383], ["C", 1.0, 0.5, 0.4245], ["C", 0.1667, 0.8333, 0.4245], ["C", 0.0, 0.0, 0.4245], ["C", 0.1667, 0.3333, 0.4245], ["C", 0.3333, 0.6667, 0.4245], ["C", 0.3333, 0.1667, 0.4245], ["C", 0.5, 0.5, 0.4245], ["C", 0.6667, 0.8333, 0.4245], ["C", 0.5, 1.0, 0.4245], ["C", 0.6667, 0.3333, 0.4245], ["C", 0.8333, 0.6667, 0.4245], ["C", 0.8333, 0.1667, 0.4245], ["Si", 1.0, 0.5, 0.3827], ["Si", 0.1667, 0.8333, 0.3827], ["Si", 0.0, 0.0, 0.3827], ["Si", 0.1667, 0.3333, 0.3827], ["Si", 0.3333, 0.6667, 0.3827], ["Si", 0.3333, 0.1667, 0.3827], ["Si", 0.5, 0.5, 0.3827], ["Si", 0.6667, 0.8333, 0.3827], ["Si", 0.5, 1.0, 0.3827], ["Si", 0.6667, 0.3333, 0.3827], ["Si", 0.8333, 0.6667, 0.3827], ["Si", 0.8333, 0.1667, 0.3827], ["C", 0.1667, 0.6667, 0.3688], ["C", 0.3333, 0.0, 0.3688], ["C", 0.1667, 0.1667, 0.3688], ["C", 0.3333, 0.5, 0.3688], ["C", 0.5, 0.8333, 0.3688], ["C", 0.5, 0.3333, 0.3688], ["C", 0.6667, 0.6667, 0.3688], ["C", 0.8333, 0.0, 0.3688], ["C", 0.6667, 0.1667, 0.3688], ["C", 0.8333, 0.5, 0.3688], ["C", 0.0, 0.8333, 0.3688], ["C", 0.0, 0.3333, 0.3688], ["H", 0.1667, 0.6667, 0.3452], ["H", 0.3333, 0.0, 0.3452], ["H", 0.1667, 0.1667, 0.3452], ["H", 0.3333, 0.5, 0.3452], ["H", 0.5, 0.8333, 0.3452], ["H", 0.5, 0.3333, 0.3452], ["H", 0.6667, 0.6667, 0.3452], ["H", 0.8333, 0.0, 0.3452], ["H", 0.6667, 0.1667, 0.3452], ["H", 0.8333, 0.5, 0.3452], ["H", 0.0, 0.8333, 0.3452], ["H", 0.0, 0.3333, 0.3452], ["Si", 0.9994, 0.5001, 0.9998], ["Si", 0.1652, 0.8311, 0.0008], ["Si", 0.994, 0.9975, 0.9985], ["Si", 0.1655, 0.3348, 0.9997], ["Si", 0.3318, 0.6668, 0.0007], ["Si", 0.3313, 0.1649, 0.9992], ["Si", 0.4946, 0.5002, 0.9983], ["Si", 0.6629, 0.833, 0.0005], ["Si", 0.5041, 0.0024, 0.0007], ["Si", 0.6702, 0.3354, 0.9962], ["Si", 0.8315, 0.6664, 0.999], ["Si", 0.8336, 0.1694, 0.9994], ["C", 0.1642, 0.6663, 0.0148], ["C", 0.3331, 0.9999, 0.0138], ["C", 0.164, 0.1649, 0.0127], ["C", 0.3308, 0.4991, 0.0144], ["C", 0.4986, 0.8341, 0.0147], ["C", 0.4996, 0.333, 0.0118], ["C", 0.664, 0.665, 0.0135], ["C", 0.8318, 0.0007, 0.014], ["C", 0.6679, 0.1699, 0.0137], ["C", 0.8326, 0.5009, 0.0132], ["C", 0.9989, 0.834, 0.0133], ["C", 0.0004, 0.3348, 0.0142], ["Si", 0.1659, 0.6663, 0.0557], ["Si", 0.3334, 0.0002, 0.0554], ["Si", 0.166, 0.1662, 0.0549], ["Si", 0.333, 0.4996, 0.0554], ["Si", 0.5, 0.8336, 0.0557], ["Si", 0.5005, 0.3334, 0.0542], ["Si", 0.666, 0.6659, 0.055], ["Si", 0.8333, 0.0003, 0.0552], ["Si", 0.6672, 0.1678, 0.055], ["Si", 0.8327, 0.4999, 0.0548], ["Si", 0.9995, 0.8335, 0.0551], ["Si", 0.0002, 0.3338, 0.0554], ["C", 0.1667, 0.5, 0.0694], ["C", 0.3333, 0.8333, 0.0694], ["C", 0.1667, 1.0, 0.0694], ["C", 0.3333, 0.3333, 0.0694], ["C", 0.5, 0.6667, 0.0694], ["C", 0.5, 0.1667, 0.0694], ["C", 0.6667, 0.5, 0.0694], ["C", 0.8333, 0.8333, 0.0694], ["C", 0.6667, 1.0, 0.0694], ["C", 0.8333, 0.3333, 0.0694], ["C", 0.0, 0.6667, 0.0694], ["C", 0.0, 0.1667, 0.0694], ["Si", 0.1667, 0.5, 0.1112], ["Si", 0.3333, 0.8333, 0.1112], ["Si", 0.1667, 1.0, 0.1112], ["Si", 0.3333, 0.3333, 0.1112], ["Si", 0.5, 0.6667, 0.1112], ["Si", 0.5, 0.1667, 0.1112], ["Si", 0.6667, 0.5, 0.1112], ["Si", 0.8333, 0.8333, 0.1112], ["Si", 0.6667, 1.0, 0.1112], ["Si", 0.8333, 0.3333, 0.1112], ["Si", 0.0, 0.6667, 0.1112], ["Si", 0.0, 0.1667, 0.1112], ["C", 0.1667, 0.6667, 0.1251], ["C", 0.3333, 0.0, 0.1251], ["C", 0.1667, 0.1667, 0.1251], ["C", 0.3333, 0.5, 0.1251], ["C", 0.5, 0.8333, 0.1251], ["C", 0.5, 0.3333, 0.1251], ["C", 0.6667, 0.6667, 0.1251], ["C", 0.8333, 0.0, 0.1251], ["C", 0.6667, 0.1667, 0.1251], ["C", 0.8333, 0.5, 0.1251], ["C", 0.0, 0.8333, 0.1251], ["C", 0.0, 0.3333, 0.1251], ["Si", 0.1667, 0.6667, 0.1668], ["Si", 0.3333, 0.0, 0.1668], ["Si", 0.1667, 0.1667, 0.1668], ["Si", 0.3333, 0.5, 0.1668], ["Si", 0.5, 0.8333, 0.1668], ["Si", 0.5, 0.3333, 0.1668], ["Si", 0.6667, 0.6667, 0.1668], ["Si", 0.8333, 0.0, 0.1668], ["Si", 0.6667, 0.1667, 0.1668], ["Si", 0.8333, 0.5, 0.1668], ["Si", 0.0, 0.8333, 0.1668], ["Si", 0.0, 0.3333, 0.1668], ["C", 1.0, 0.5, 0.1806], ["C", 0.1667, 0.8333, 0.1806], ["C", 0.0, 0.0, 0.1806], ["C", 0.1667, 0.3333, 0.1806], ["C", 0.3333, 0.6667, 0.1806], ["C", 0.3333, 0.1667, 0.1806], ["C", 0.5, 0.5, 0.1806], ["C", 0.6667, 0.8333, 0.1806], ["C", 0.5, 1.0, 0.1806], ["C", 0.6667, 0.3333, 0.1806], ["C", 0.8333, 0.6667, 0.1806], ["C", 0.8333, 0.1667, 0.1806], ["Si", 1.0, 0.5, 0.2224], ["Si", 0.1667, 0.8333, 0.2224], ["Si", 0.0, 0.0, 0.2224], ["Si", 0.1667, 0.3333, 0.2224], ["Si", 0.3333, 0.6667, 0.2224], ["Si", 0.3333, 0.1667, 0.2224], ["Si", 0.5, 0.5, 0.2224], ["Si", 0.6667, 0.8333, 0.2224], ["Si", 0.5, 1.0, 0.2224], ["Si", 0.6667, 0.3333, 0.2224], ["Si", 0.8333, 0.6667, 0.2224], ["Si", 0.8333, 0.1667, 0.2224], ["C", 0.1667, 0.6667, 0.2363], ["C", 0.3333, 0.0, 0.2363], ["C", 0.1667, 0.1667, 0.2363], ["C", 0.3333, 0.5, 0.2363], ["C", 0.5, 0.8333, 0.2363], ["C", 0.5, 0.3333, 0.2363], ["C", 0.6667, 0.6667, 0.2363], ["C", 0.8333, 0.0, 0.2363], ["C", 0.6667, 0.1667, 0.2363], ["C", 0.8333, 0.5, 0.2363], ["C", 0.0, 0.8333, 0.2363], ["C", 0.0, 0.3333, 0.2363], ["H", 0.1667, 0.6667, 0.2599], ["H", 0.3333, 0.0, 0.2599], ["H", 0.1667, 0.1667, 0.2599], ["H", 0.3333, 0.5, 0.2599], ["H", 0.5, 0.8333, 0.2599], ["H", 0.5, 0.3333, 0.2599], ["H", 0.6667, 0.6667, 0.2599], ["H", 0.8333, 0.0, 0.2599], ["H", 0.6667, 0.1667, 0.2599], ["H", 0.8333, 0.5, 0.2599], ["H", 0.0, 0.8333, 0.2599], ["H", 0.0, 0.3333, 0.2599], ["Sn", 0.3221, 0.4147, 0.9315], ["Sn", 0.0657, 0.3104, 0.8718], ["O", 0.6588, 0.3436, 0.6413], ["O", 0.6908, 0.8949, 0.7468], ["Sn", 0.2424, 0.5177, 0.7862], ["O", 0.4911, 0.5032, 0.6414], ["O", 0.1733, 0.5431, 0.6899], ["O", 0.3162, 0.8668, 0.9117], ["Sc", 0.8496, 0.393, 0.9286], ["Sn", 0.5287, 0.375, 0.6713], ["Sn", 0.0374, 0.9056, 0.7259], ["O", 0.154, 0.2563, 0.9079], ["Sn", 0.225, 0.2499, 0.7299], ["Sc", 0.8418, 0.0556, 0.7181], ["Sc", 0.2216, 0.7604, 0.7428], ["O", 0.9747, 0.9887, 0.9621], ["O", 0.523, 0.2077, 0.6929], ["O", 0.4119, 0.5152, 0.8035], ["Sn", 0.0202, 0.3978, 0.719], ["O", 0.8965, 0.7366, 0.7519], ["O", 0.5051, 0.0594, 0.7554], ["O", 0.6562, 0.8329, 0.965], ["O", 0.1977, 0.6836, 0.8563], ["O", 0.9119, 0.2713, 0.9071], ["Sc", 0.3601, 0.0833, 0.7857], ["O", 0.7626, 0.4301, 0.8888], ["O", 0.4393, 0.3366, 0.9133], ["O", 0.9678, 0.0951, 0.8556], ["O", 0.8773, 0.232, 0.7461], ["O", 0.509, 0.0085, 0.9646], ["O", 0.69, 0.3425, 0.961], ["O", 0.715, 0.6031, 0.8033], ["Sc", 0.3566, 0.7358, 0.8839], ["O", 0.1862, 0.3517, 0.6412], ["O", 0.611, 0.8003, 0.8019], ["O", 0.2746, 0.8354, 0.698], ["O", 0.8392, 0.1805, 0.6413], ["O", 0.4789, 0.5021, 0.9629], ["O", 0.6877, 0.0842, 0.7025], ["Sc", 0.7112, 0.2067, 0.6685], ["O", 0.9147, 0.9625, 0.7962], ["Sn", 0.523, 0.7065, 0.7316], ["Sc", 0.6793, 0.2191, 0.8285], ["Sc", 0.9322, 0.1562, 0.7852], ["O", 0.6779, 0.5476, 0.6924], ["O", 0.0049, 0.5234, 0.6415], ["O", 0.3416, 0.365, 0.6907], ["Sn", 0.7539, 0.9637, 0.8697], ["O", 0.5075, 0.0318, 0.6437], ["O", 0.5074, 0.6871, 0.6893], ["O", 0.0438, 0.2343, 0.6985], ["Sn", 0.6111, 0.4798, 0.8931], ["O", 0.7888, 0.8107, 0.8508], ["O", 0.1979, 0.0754, 0.6997], ["Sc", 0.1717, 0.6512, 0.938], ["O", 0.1958, 0.9224, 0.7534], ["O", 0.0319, 0.5758, 0.7368], ["O", 0.4087, 0.937, 0.8079], ["Sc", 0.5601, 0.9399, 0.7832], ["O", 0.9838, 0.7147, 0.8314], ["Sc", 0.1301, 0.1643, 0.6659], ["Sn", 0.5866, 0.6624, 0.8335], ["O", 0.0194, 0.5792, 0.9073], ["O", 0.7366, 0.1225, 0.7981], ["O", 0.196, 0.9927, 0.8179], ["O", 0.5278, 0.255, 0.8065], ["O", 0.3336, 0.1789, 0.6437], ["O", 0.8419, 0.6747, 0.6396], ["Sn", 0.3456, 0.9975, 0.9438], ["O", 0.0343, 0.086, 0.7461], ["O", 0.3662, 0.2593, 0.7589], ["O", 0.1739, 0.8292, 0.964], ["O", 0.5375, 0.7835, 0.8639], ["O", 0.6799, 0.8275, 0.6414], ["O", 0.8784, 0.9068, 0.6998], ["Sc", 0.3546, 0.0193, 0.6746], ["O", 0.8465, 0.1836, 0.9643], ["O", 0.3222, 0.6715, 0.6404], ["O", 0.682, 0.6745, 0.908], ["Sc", 0.9668, 0.5623, 0.8641], ["O", 0.0032, 0.0053, 0.6407], ["Sn", 0.7906, 0.8083, 0.9395], ["O", 0.1879, 0.8533, 0.6419], ["Sc", 0.9729, 0.1627, 0.9344], ["O", 0.1614, 0.3266, 0.9635], ["O", 0.6851, 0.0993, 0.8612], ["O", 0.5235, 0.4847, 0.8557], ["Sc", 0.207, 0.8062, 0.8222], ["O", 0.208, 0.4272, 0.7431], ["Sc", 0.7661, 0.7489, 0.6698], ["Sn", 0.1124, 0.6831, 0.6709], ["O", 0.9812, 0.7301, 0.695], ["O", 0.3192, 0.1482, 0.9624], ["Sc", 0.542, 0.4233, 0.7815], ["O", 0.8538, 0.4245, 0.8281], ["O", 0.1495, 0.6455, 0.7902], ["O", 0.2934, 0.5707, 0.9117], ["O", 0.8348, 0.6757, 0.9631], ["Sc", 0.7608, 0.7809, 0.7765], ["Sc", 0.9967, 0.9385, 0.8323], ["Sc", 0.886, 0.5649, 0.7973], ["O", 0.3224, 0.6645, 0.9658], ["Sc", 0.8254, 0.5569, 0.7236], ["O", 0.0047, 0.5049, 0.9638], ["Sc", 0.6679, 0.2167, 0.7355], ["Sn", 0.3329, 0.5312, 0.6676], ["O", 0.5923, 0.5923, 0.7508], ["O", 0.0858, 0.3328, 0.8006], ["O", 0.8305, 0.9718, 0.9115], ["O", 0.724, 0.4163, 0.7583], ["O", 0.8325, 0.3778, 0.7004], ["O", 0.3821, 0.7217, 0.7576]]}, "structure_after_r2scan": {"lattice_angstrom": [[9.228, 5.328, 0.0], [-9.228, 5.328, 0.0], [0.0, 0.0, 45.29]], "sites_fractional": [["Si", 0.0005, 0.5023, 0.6054], ["Si", 0.1693, 0.837, 0.6051], ["Si", 0.9986, 0.9986, 0.6047], ["Si", 0.169, 0.3359, 0.6047], ["Si", 0.3324, 0.6686, 0.6049], ["Si", 0.3351, 0.1683, 0.6059], ["Si", 0.5025, 0.5023, 0.6045], ["Si", 0.6688, 0.8334, 0.6063], ["Si", 0.5037, 0.0044, 0.6067], ["Si", 0.6685, 0.335, 0.605], ["Si", 0.8352, 0.6677, 0.6052], ["Si", 0.8369, 0.1675, 0.6053], ["C", 0.1673, 0.6692, 0.5912], ["C", 0.336, 0.0032, 0.5919], ["C", 0.1684, 0.1681, 0.5917], ["C", 0.3356, 0.5029, 0.5915], ["C", 0.5007, 0.8354, 0.5926], ["C", 0.5005, 0.3344, 0.5918], ["C", 0.6674, 0.6667, 0.591], ["C", 0.8334, 0.9998, 0.5911], ["C", 0.6689, 0.1684, 0.5915], ["C", 0.8339, 0.5001, 0.5912], ["C", 0.0022, 0.834, 0.5911], ["C", 0.003, 0.3361, 0.5916], ["Si", 0.1666, 0.6673, 0.5496], ["Si", 0.3339, 0.0008, 0.5499], ["Si", 0.1671, 0.1669, 0.5498], ["Si", 0.334, 0.5008, 0.5495], ["Si", 0.5004, 0.8341, 0.5503], ["Si", 0.5001, 0.3334, 0.5497], ["Si", 0.6669, 0.6668, 0.5497], ["Si", 0.833, 0.9997, 0.5498], ["Si", 0.6671, 0.1668, 0.5499], ["Si", 0.8334, 0.4999, 0.5497], ["Si", 0.0004, 0.8333, 0.5497], ["Si", 0.0005, 0.3338, 0.5498], ["C", 0.1667, 0.5, 0.5357], ["C", 0.3333, 0.8333, 0.5357], ["C", 0.1667, 1.0, 0.5357], ["C", 0.3333, 0.3333, 0.5357], ["C", 0.5, 0.6667, 0.5357], ["C", 0.5, 0.1667, 0.5357], ["C", 0.6667, 0.5, 0.5357], ["C", 0.8333, 0.8333, 0.5357], ["C", 0.6667, 1.0, 0.5357], ["C", 0.8333, 0.3333, 0.5357], ["C", 0.0, 0.6667, 0.5357], ["C", 0.0, 0.1667, 0.5357], ["Si", 0.1667, 0.5, 0.4939], ["Si", 0.3333, 0.8333, 0.4939], ["Si", 0.1667, 1.0, 0.4939], ["Si", 0.3333, 0.3333, 0.4939], ["Si", 0.5, 0.6667, 0.4939], ["Si", 0.5, 0.1667, 0.4939], ["Si", 0.6667, 0.5, 0.4939], ["Si", 0.8333, 0.8333, 0.4939], ["Si", 0.6667, 1.0, 0.4939], ["Si", 0.8333, 0.3333, 0.4939], ["Si", 0.0, 0.6667, 0.4939], ["Si", 0.0, 0.1667, 0.4939], ["C", 0.1667, 0.6667, 0.48], ["C", 0.3333, 0.0, 0.48], ["C", 0.1667, 0.1667, 0.48], ["C", 0.3333, 0.5, 0.48], ["C", 0.5, 0.8333, 0.48], ["C", 0.5, 0.3333, 0.48], ["C", 0.6667, 0.6667, 0.48], ["C", 0.8333, 0.0, 0.48], ["C", 0.6667, 0.1667, 0.48], ["C", 0.8333, 0.5, 0.48], ["C", 0.0, 0.8333, 0.48], ["C", 0.0, 0.3333, 0.48], ["Si", 0.1667, 0.6667, 0.4383], ["Si", 0.3333, 0.0, 0.4383], ["Si", 0.1667, 0.1667, 0.4383], ["Si", 0.3333, 0.5, 0.4383], ["Si", 0.5, 0.8333, 0.4383], ["Si", 0.5, 0.3333, 0.4383], ["Si", 0.6667, 0.6667, 0.4383], ["Si", 0.8333, 0.0, 0.4383], ["Si", 0.6667, 0.1667, 0.4383], ["Si", 0.8333, 0.5, 0.4383], ["Si", 0.0, 0.8333, 0.4383], ["Si", 0.0, 0.3333, 0.4383], ["C", 1.0, 0.5, 0.4245], ["C", 0.1667, 0.8333, 0.4245], ["C", 0.0, 0.0, 0.4245], ["C", 0.1667, 0.3333, 0.4245], ["C", 0.3333, 0.6667, 0.4245], ["C", 0.3333, 0.1667, 0.4245], ["C", 0.5, 0.5, 0.4245], ["C", 0.6667, 0.8333, 0.4245], ["C", 0.5, 1.0, 0.4245], ["C", 0.6667, 0.3333, 0.4245], ["C", 0.8333, 0.6667, 0.4245], ["C", 0.8333, 0.1667, 0.4245], ["Si", 1.0, 0.5, 0.3827], ["Si", 0.1667, 0.8333, 0.3827], ["Si", 0.0, 0.0, 0.3827], ["Si", 0.1667, 0.3333, 0.3827], ["Si", 0.3333, 0.6667, 0.3827], ["Si", 0.3333, 0.1667, 0.3827], ["Si", 0.5, 0.5, 0.3827], ["Si", 0.6667, 0.8333, 0.3827], ["Si", 0.5, 1.0, 0.3827], ["Si", 0.6667, 0.3333, 0.3827], ["Si", 0.8333, 0.6667, 0.3827], ["Si", 0.8333, 0.1667, 0.3827], ["C", 0.1667, 0.6667, 0.3688], ["C", 0.3333, 0.0, 0.3688], ["C", 0.1667, 0.1667, 0.3688], ["C", 0.3333, 0.5, 0.3688], ["C", 0.5, 0.8333, 0.3688], ["C", 0.5, 0.3333, 0.3688], ["C", 0.6667, 0.6667, 0.3688], ["C", 0.8333, 0.0, 0.3688], ["C", 0.6667, 0.1667, 0.3688], ["C", 0.8333, 0.5, 0.3688], ["C", 0.0, 0.8333, 0.3688], ["C", 0.0, 0.3333, 0.3688], ["H", 0.1667, 0.6667, 0.3452], ["H", 0.3333, 0.0, 0.3452], ["H", 0.1667, 0.1667, 0.3452], ["H", 0.3333, 0.5, 0.3452], ["H", 0.5, 0.8333, 0.3452], ["H", 0.5, 0.3333, 0.3452], ["H", 0.6667, 0.6667, 0.3452], ["H", 0.8333, 0.0, 0.3452], ["H", 0.6667, 0.1667, 0.3452], ["H", 0.8333, 0.5, 0.3452], ["H", 0.0, 0.8333, 0.3452], ["H", 0.0, 0.3333, 0.3452], ["Si", 0.9991, 0.498, 0.0002], ["Si", 0.1647, 0.829, 0.0007], ["Si", 0.9937, 0.9946, 0.9988], ["Si", 0.1645, 0.3309, 0.9995], ["Si", 0.3316, 0.6649, 0.0003], ["Si", 0.3303, 0.1611, 0.999], ["Si", 0.4946, 0.4978, 0.9982], ["Si", 0.6619, 0.8309, 0.0002], ["Si", 0.5025, 0.0, 0.0003], ["Si", 0.67, 0.334, 0.9963], ["Si", 0.8319, 0.6641, 0.9995], ["Si", 0.8332, 0.1683, 0.9987], ["C", 0.1636, 0.6639, 0.0147], ["C", 0.3321, 0.997, 0.0138], ["C", 0.1632, 0.1621, 0.0127], ["C", 0.3297, 0.4962, 0.0141], ["C", 0.4977, 0.8317, 0.0144], ["C", 0.4985, 0.33, 0.0116], ["C", 0.6633, 0.6627, 0.0134], ["C", 0.8303, 0.9989, 0.0135], ["C", 0.667, 0.1671, 0.0133], ["C", 0.8317, 0.4981, 0.0134], ["C", 0.9983, 0.8314, 0.0135], ["C", 0.9992, 0.3315, 0.0139], ["Si", 0.1663, 0.6663, 0.0557], ["Si", 0.3335, 0.9999, 0.0554], ["Si", 0.1662, 0.1659, 0.0549], ["Si", 0.3329, 0.4995, 0.0553], ["Si", 0.5, 0.8335, 0.0556], ["Si", 0.5005, 0.3331, 0.0543], ["Si", 0.6661, 0.6658, 0.055], ["Si", 0.8332, 0.0006, 0.0551], ["Si", 0.6675, 0.1676, 0.0549], ["Si", 0.833, 0.4997, 0.055], ["Si", 1.0, 0.8334, 0.0552], ["Si", 0.0003, 0.3333, 0.0553], ["C", 0.1667, 0.5, 0.0694], ["C", 0.3333, 0.8333, 0.0694], ["C", 0.1667, 1.0, 0.0694], ["C", 0.3333, 0.3333, 0.0694], ["C", 0.5, 0.6667, 0.0694], ["C", 0.5, 0.1667, 0.0694], ["C", 0.6667, 0.5, 0.0694], ["C", 0.8333, 0.8333, 0.0694], ["C", 0.6667, 1.0, 0.0694], ["C", 0.8333, 0.3333, 0.0694], ["C", 0.0, 0.6667, 0.0694], ["C", 0.0, 0.1667, 0.0694], ["Si", 0.1667, 0.5, 0.1112], ["Si", 0.3333, 0.8333, 0.1112], ["Si", 0.1667, 1.0, 0.1112], ["Si", 0.3333, 0.3333, 0.1112], ["Si", 0.5, 0.6667, 0.1112], ["Si", 0.5, 0.1667, 0.1112], ["Si", 0.6667, 0.5, 0.1112], ["Si", 0.8333, 0.8333, 0.1112], ["Si", 0.6667, 1.0, 0.1112], ["Si", 0.8333, 0.3333, 0.1112], ["Si", 0.0, 0.6667, 0.1112], ["Si", 0.0, 0.1667, 0.1112], ["C", 0.1667, 0.6667, 0.1251], ["C", 0.3333, 0.0, 0.1251], ["C", 0.1667, 0.1667, 0.1251], ["C", 0.3333, 0.5, 0.1251], ["C", 0.5, 0.8333, 0.1251], ["C", 0.5, 0.3333, 0.1251], ["C", 0.6667, 0.6667, 0.1251], ["C", 0.8333, 0.0, 0.1251], ["C", 0.6667, 0.1667, 0.1251], ["C", 0.8333, 0.5, 0.1251], ["C", 0.0, 0.8333, 0.1251], ["C", 0.0, 0.3333, 0.1251], ["Si", 0.1667, 0.6667, 0.1668], ["Si", 0.3333, 0.0, 0.1668], ["Si", 0.1667, 0.1667, 0.1668], ["Si", 0.3333, 0.5, 0.1668], ["Si", 0.5, 0.8333, 0.1668], ["Si", 0.5, 0.3333, 0.1668], ["Si", 0.6667, 0.6667, 0.1668], ["Si", 0.8333, 0.0, 0.1668], ["Si", 0.6667, 0.1667, 0.1668], ["Si", 0.8333, 0.5, 0.1668], ["Si", 0.0, 0.8333, 0.1668], ["Si", 0.0, 0.3333, 0.1668], ["C", 1.0, 0.5, 0.1806], ["C", 0.1667, 0.8333, 0.1806], ["C", 0.0, 0.0, 0.1806], ["C", 0.1667, 0.3333, 0.1806], ["C", 0.3333, 0.6667, 0.1806], ["C", 0.3333, 0.1667, 0.1806], ["C", 0.5, 0.5, 0.1806], ["C", 0.6667, 0.8333, 0.1806], ["C", 0.5, 1.0, 0.1806], ["C", 0.6667, 0.3333, 0.1806], ["C", 0.8333, 0.6667, 0.1806], ["C", 0.8333, 0.1667, 0.1806], ["Si", 1.0, 0.5, 0.2224], ["Si", 0.1667, 0.8333, 0.2224], ["Si", 0.0, 0.0, 0.2224], ["Si", 0.1667, 0.3333, 0.2224], ["Si", 0.3333, 0.6667, 0.2224], ["Si", 0.3333, 0.1667, 0.2224], ["Si", 0.5, 0.5, 0.2224], ["Si", 0.6667, 0.8333, 0.2224], ["Si", 0.5, 1.0, 0.2224], ["Si", 0.6667, 0.3333, 0.2224], ["Si", 0.8333, 0.6667, 0.2224], ["Si", 0.8333, 0.1667, 0.2224], ["C", 0.1667, 0.6667, 0.2363], ["C", 0.3333, 0.0, 0.2363], ["C", 0.1667, 0.1667, 0.2363], ["C", 0.3333, 0.5, 0.2363], ["C", 0.5, 0.8333, 0.2363], ["C", 0.5, 0.3333, 0.2363], ["C", 0.6667, 0.6667, 0.2363], ["C", 0.8333, 0.0, 0.2363], ["C", 0.6667, 0.1667, 0.2363], ["C", 0.8333, 0.5, 0.2363], ["C", 0.0, 0.8333, 0.2363], ["C", 0.0, 0.3333, 0.2363], ["H", 0.1667, 0.6667, 0.2599], ["H", 0.3333, 0.0, 0.2599], ["H", 0.1667, 0.1667, 0.2599], ["H", 0.3333, 0.5, 0.2599], ["H", 0.5, 0.8333, 0.2599], ["H", 0.5, 0.3333, 0.2599], ["H", 0.6667, 0.6667, 0.2599], ["H", 0.8333, 0.0, 0.2599], ["H", 0.6667, 0.1667, 0.2599], ["H", 0.8333, 0.5, 0.2599], ["H", 0.0, 0.8333, 0.2599], ["H", 0.0, 0.3333, 0.2599], ["Sn", 0.3203, 0.3985, 0.9321], ["Sn", 0.057, 0.2564, 0.8715], ["O", 0.6589, 0.3288, 0.6415], ["O", 0.6803, 0.8531, 0.7462], ["Sn", 0.2262, 0.4689, 0.7878], ["O", 0.4953, 0.496, 0.6423], ["O", 0.174, 0.5206, 0.6928], ["O", 0.3113, 0.8511, 0.9117], ["Sc", 0.85, 0.3748, 0.9306], ["Sn", 0.5249, 0.351, 0.6709], ["Sn", 0.0319, 0.8678, 0.7255], ["O", 0.1537, 0.2294, 0.9079], ["Sn", 0.2189, 0.21, 0.7296], ["Sc", 0.8319, 0.0132, 0.7169], ["Sc", 0.206, 0.7134, 0.7349], ["O", 0.9718, 0.9816, 0.9623], ["O", 0.5222, 0.185, 0.693], ["O", 0.3982, 0.4699, 0.8046], ["Sn", 0.0127, 0.3583, 0.72], ["O", 0.8881, 0.697, 0.7507], ["O", 0.5036, 0.0214, 0.7554], ["O", 0.6537, 0.8272, 0.9646], ["O", 0.1887, 0.6439, 0.8583], ["O", 0.9224, 0.2592, 0.9042], ["Sc", 0.3522, 0.0363, 0.7844], ["O", 0.756, 0.4009, 0.8912], ["O", 0.4364, 0.3193, 0.9146], ["O", 0.961, 0.0526, 0.8553], ["O", 0.8671, 0.1858, 0.7462], ["O", 0.5053, 0.0051, 0.9643], ["O", 0.6903, 0.3394, 0.961], ["O", 0.7084, 0.5596, 0.8026], ["Sc", 0.355, 0.7144, 0.8846], ["O", 0.1847, 0.3387, 0.6415], ["O", 0.5992, 0.7534, 0.8007], ["O", 0.2976, 0.8153, 0.6943], ["O", 0.8409, 0.1714, 0.6407], ["O", 0.4782, 0.4962, 0.9628], ["O", 0.6853, 0.0516, 0.7009], ["Sc", 0.7061, 0.1813, 0.6678], ["O", 0.9044, 0.9166, 0.7956], ["Sn", 0.5086, 0.6641, 0.7328], ["Sc", 0.6704, 0.1744, 0.8284], ["Sc", 0.9249, 0.1112, 0.7849], ["O", 0.6775, 0.5193, 0.6923], ["O", 0.0018, 0.5094, 0.6413], ["O", 0.3392, 0.3409, 0.6911], ["Sn", 0.7423, 0.9183, 0.8694], ["O", 0.5072, 0.0202, 0.6429], ["O", 0.5049, 0.659, 0.69], ["O", 0.0413, 0.2015, 0.6991], ["Sn", 0.6114, 0.4595, 0.8948], ["O", 0.7801, 0.7701, 0.8503], ["O", 0.1936, 0.0437, 0.6989], ["Sc", 0.1679, 0.6449, 0.9382], ["O", 0.1922, 0.8755, 0.7513], ["O", 0.0174, 0.5203, 0.743], ["O", 0.4014, 0.8922, 0.8079], ["Sc", 0.553, 0.8984, 0.7827], ["O", 0.9753, 0.6737, 0.8319], ["Sc", 0.1365, 0.1491, 0.6653], ["Sn", 0.5766, 0.6188, 0.8327], ["O", 0.012, 0.5597, 0.9083], ["O", 0.7312, 0.0766, 0.7992], ["O", 0.1862, 0.9449, 0.8163], ["O", 0.5215, 0.2092, 0.8057], ["O", 0.3373, 0.1716, 0.6435], ["O", 0.835, 0.6683, 0.6406], ["Sn", 0.3421, 0.9906, 0.9427], ["O", 0.028, 0.0439, 0.7456], ["O", 0.3577, 0.2147, 0.7586], ["O", 0.1723, 0.8247, 0.9639], ["O", 0.5272, 0.7406, 0.8635], ["O", 0.6695, 0.8211, 0.6415], ["O", 0.8682, 0.8586, 0.6995], ["Sc", 0.3544, 0.0001, 0.6737], ["O", 0.8467, 0.1841, 0.9628], ["O", 0.312, 0.6536, 0.6416], ["O", 0.6807, 0.6563, 0.9087], ["Sc", 0.9565, 0.5275, 0.8651], ["O", 0.0037, 0.0003, 0.6403], ["Sn", 0.7843, 0.7931, 0.9402], ["O", 0.1852, 0.8437, 0.6418], ["Sc", 0.9707, 0.1455, 0.9353], ["O", 0.1572, 0.317, 0.9629], ["O", 0.6755, 0.0557, 0.8621], ["O", 0.5274, 0.4488, 0.8563], ["Sc", 0.2004, 0.7607, 0.8223], ["O", 0.1926, 0.3763, 0.7457], ["Sc", 0.7294, 0.716, 0.6692], ["Sn", 0.1328, 0.6668, 0.6677], ["O", 0.0167, 0.6913, 0.7006], ["O", 0.3147, 0.1406, 0.9623], ["Sc", 0.5376, 0.3781, 0.7811], ["O", 0.8456, 0.3815, 0.8294], ["O", 0.1288, 0.5853, 0.7956], ["O", 0.2881, 0.5495, 0.9122], ["O", 0.8359, 0.6686, 0.9635], ["Sc", 0.7511, 0.7341, 0.7756], ["Sc", 0.9886, 0.8888, 0.831], ["Sc", 0.8866, 0.5185, 0.7968], ["O", 0.3211, 0.661, 0.9654], ["Sc", 0.8231, 0.519, 0.723], ["O", 0.0035, 0.4988, 0.9642], ["Sc", 0.662, 0.179, 0.7347], ["Sn", 0.3298, 0.5091, 0.6679], ["O", 0.5767, 0.5475, 0.751], ["O", 0.0758, 0.2826, 0.8049], ["O", 0.8289, 0.9532, 0.9111], ["O", 0.7149, 0.376, 0.7575], ["O", 0.83, 0.3436, 0.7009], ["O", 0.3594, 0.6766, 0.7562]]}, "definitions": "The barrier for holes is the channel's valence edge less the insulator's, and that for electrons is the insulator's conduction edge less the channel's. By our own rule, the glass's valence edge passes over one filled level for every 20 anions, which in oxides usually puts it 0.2 to 0.7 eV under the highest, and with nitrogen can put it further. Its conduction edge passes over up to as many empty levels that are spread over fewer than ten atoms.", "notes_on_the_results": {"why_null": "Most of this design's stacks have no gap, so charge can cross their interfaces and pin the line-up. The mean barriers are left null, as are those of each stack with no gap."}, "run_times": ["r²SCAN and HSE06 on the channel's crystal (8 atoms): 8 s on 16 vCPUs (Intel Xeon).", "melt, quench and vibrations of the glass with PET-MAD, 6 runs (108 atoms): 2,103 to 2,204 s each on 4 vCPUs (AMD EPYC).", "r²SCAN relaxation of the glass in the DFT code, 6 runs (108 atoms): 97 to 537 s each on 16 vCPUs (AMD EPYC).", "levels of the glass in the DFT code, once with HSE06 and twice with dielectric-dependent PBE0, 6 runs (108 atoms): 332 to 601 s each on 16 vCPUs (AMD EPYC, Intel Xeon).", "melt and quench of the insulator on the channel with PET-MAD, 10 runs (280 atoms): 701 to 1,412 s each on 16 vCPUs (AMD EPYC, Intel Xeon).", "r²SCAN relaxation of the stack in the DFT code, 10 runs (376 atoms): 295 to 664 s each on 16 vCPUs (AMD EPYC, Intel Xeon)."]}